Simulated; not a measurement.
{"film": "TiSi2", "face": "C54-TiSi₂(131)", "precursor": "TiCpCl3", "co_reactants": ["SiH2Cl2"], "abbreviations": {"CpH": "cyclopentadiene, C5H6", "Cp": "cyclopentadienyl, C5H5"}, "about": "A calculated cycle of thermal atomic layer deposition (ALD), in growth on one face of the film itself, so it says nothing of nucleation on another material. Its values are calculated, and use a measurement only where they say so. The precursor and the process may never have been tried, and volatility wasn't calculated. * marks an adsorbed species, (g) a gas and (s) a solid. Formulas show which atoms are joined, and no multiple bonds.", "caveat": "In rev-vdW-DF2's tests of this slab with Cl, CO and an adatom, a finer k-mesh than the energies' moved an energy of adsorption by up to 0.01 eV (0.8%), a wider cell (where the site was the same) by 0.008 eV (0.5%), and more held layers by 0.01 eV (0.7%), where the percentages are of those energies' mean size. By rev-vdW-DF2's static energies this ending would take up more Si even at the film's Si-poor limit, so a lone fragment here binds to a face that would probably be partly covered. The film is taken to be this form of the crystal, though it may grow in another, or be amorphous.", "series": ["Thermal ALD on C54-TiSi₂(131) with SiH2Cl2, in which the metal's precursor changes", "Thermal ALD on C54-TiSi₂(131) from TiCpCl3, in which the co-reactant changes", "Thermal ALD from TiCpCl3 and SiH2Cl2, in which the film or its face changes"], "conditions": "TiCpCl3 at 10 Pa for 2 s, then SiH2Cl2 at 100 Pa for 10 s, each followed by 5 s in vacuum.", "method": {"slab": "The slab was cut from the crystal at rev-vdW-DF2's lattice (a = 4.805, b = 8.267, c = 8.541 Å), and is 7.5 Å thick, with its lowest 50% of atoms held and Si and Ti outermost. In rev-vdW-DF2 its surface energy is 10% above that of the lowest face that was tried, (111), at chemical potentials midway between those of the film's equilibria with its two neighbouring solids.", "dft": "Plane-wave PAW DFT in our DFT code. Each adsorbed fragment and each step was calculated alone on a slab about 11 to 14 Å wide. Learned potentials proposed poses and paths, and rev-vdW-DF2 gave the structures and the adsorbates' harmonic vibrations. r²SCAN+rVV10, optB88-vdW and RPBE are single points on those. optB88-vdW is close kin to rev-vdW-DF2, so their agreement shows little. RPBE has no dispersion, and can leave a molecule unbound on those structures, which acts as a false barrier to its landing, so its kinetics means little for bulky precursors.", "network": "The steps were listed by rule: the loss of each ligand, the scissions of small fragments, chosen transfers of H and of ligands, and the ways to volatile products. A step outside that list may be faster. A metal complex or silane that any of our cycles doses is taken only in the pose in which it lands, even where a step makes it on the face. Some have a form that is lower by 0.2 to about 2 eV, so such a step can be far too slow. A larger ligand breaks down only by the one or two routes that a rough search with the learned potential PET-MAD found easiest, and takes H in one order. That choice matters: for one Ru precursor, adding other cycles' carbon fragments cut the growth 7 to 600 times, and the precursor's own deposition thousands of times.", "rates": "Harmonic transition-state theory, on the adsorbates' own modes less a saddle's lowest, with those under 50 cm⁻¹ raised to that, and ideal gases with their full entropy. There's no tunnelling, and equivalent paths count once. Diffusion and a molecule's landing in its adsorbed state are assumed to have no barrier. An atom joins or leaves a solid, with no barrier, as a bare adatom. On a flat face a lone one usually lies well above the solid, so the last ligand may leave more easily at a real step or island. A metal atom can also do so with one of the face's O, as at a kink, and in a further run with one halogen. Either can give etching, which may or may not be real. Where DFT's layers of a compound film's own elements, or of Al or Zn, gather into islands, atoms also pass straight between those and the solids, which can speed etching as well as growth, though a step's values are a lone adatom's. Other atoms first have to leave theirs.", "simulation": "Our own mean-field rate equations, with 15 sites a nm² and nothing fitted to measurements, ran from the clean face for up to 100 cycles. Residues can go on building up for thousands, so even a growth that isn't marked as still changing may later fall, or stop. By-products never return, one with a metal, Si or B but no C or H leaves no faster than its vapour pressure in that functional allows (where it isn't also a reactant, and the calculated solids and 100 Pa of O2 can make it up; RPBE's is often many powers of ten above the others', and can give false etching), and the face keeps its structure. In a cycle, residues stay on top and block the face, and a solid that their chemical potentials favour is only noted. The precursor was also run by itself, on the steps that all its cycles on this face share, and once more with its metal's carbides, nitrides, oxides and phosphides free to grow and one atomic layer of the film within reach. Any carbon of its own can also become graphite, with no barrier, in a third such run, and in no other. In those three its own O, and its N except on a nitride, are crowded as its other fragments are. No other solid has a surface of its own, so the model can miss the growth of an oxide that ends a real window. The cycles ended sooner only where they repeated exactly, or were very slow to integrate. Any others are marked as still changing if their deposit varied by over 5% plus 0.005 atoms a nm² in the last 30, unless they swing. A swing's mean can depend on the time steps. The metal and each calculated compound of the film's two elements can grow, with no barrier to nucleation or to mixing, though a bare metal atom reaches a compound only through its pure solid, and one atomic layer of the earlier film can react in each cycle, or in the whole of a reactant's run by itself. Many windows rest on that depth. Si or B that nothing takes up stays adsorbed, so its dose limits itself by assumption. Bare foreign adatoms that are under 1e-20 a site name no solid, unless the face also holds islands of them, or bare carbon chains.", "crowding": "A fragment's binding weakens as in DFT's layers of it, or of one with the same two or more atoms other than H, and steeply beyond the densest, which a small cell can make too sharp for a large ligand. Any other, and NH3, is raised by the layer's spreading pressure times its van der Waals footprint, and if it's volatile by at most its binding. Any attraction in DFT's layers is left out, unless single atoms gather into islands. A gas with a calculated vapour pressure counts as volatile above 1e-4 Pa, a sharp switch that can itself start or stop the growth. Only this cycle's own layers lend their curves, so another cycle on this face may crowd the same fragment differently. A molecule that may lie on top of the layer takes almost no room, so one that evaporates slowly can pile up past a layer. A metal complex's saddle is raised as its reactants are, and any other by the mean of its two sides. There are no hydrogen bonds between unlike species, so NH3 and H2O are hindered too much. In 5678 of our rev-vdW-DF2 calculations of a fragment or a saddle in a layer of another, made after this rule was chosen, the mean rise was 0.52 eV, and 0.80 eV by this rule, whose mean error was 0.50 eV (77% of the rises' mean size). 40% of those layers were of O, CO, Cl or F, and 75% on pure metals. A full layer can jam, since a step's products need their whole size in it, which can give a false lack of growth. Growth can be very sensitive to those sizes: making one residue 7% smaller cut one cycle's a hundredfold, and giving fragments that differ only in H their own sizes, in place of one, moved some onsets by over 200 K, in several functionals alike. The model also assumes that H crowds only H, that bare metal atoms crowd only each other, that a co-reactant's own O, N, halogen, Si, B, Al or Zn species crowd only each other (but for O beside a halide or oxide precursor), and that all the rest crowd each other. In DFT's layers those groups do crowd each other. The assumption stands in for a real layer's defects and for reactions on top of it, so the groups' amounts can add up to more than a real face holds. One further run has a single group. Where a layer was calculated in two cells, and its lone fragment binds more strongly in the wider one than in the narrower, that gain is left out, as is any smaller repulsion."}, "checks_against_measurements": ["This model missed our pass mark against published processes (70% of each outcome right, and temperatures within 50 K, better than guessing their median and 75% in order). So did an earlier version, whose cases guided its changes. It ran at its own doses, on flat faces, and is fitted to no case, but wasn't built blind to any. Growth counted, self-limited or not, at any temperature that the paper tried, unless one foreign solid stayed favoured. The figures are rev-vdW-DF2's. Its new cases are too few for a pass. Of 6 processes that grew the metal, it grew it in 3, but all of those are just old cases with one more dose. In 6 that grew an oxide or a nitride, it grew no metal, but nothing else either. For 7 precursors, its temperatures of decomposition were a mean 219 K from the published ones (42% of the absolute temperature; +162 K with its sign), or 120 K (23%; +40 K) if their carbon can become graphite, against 85 K for guessing their median. Many of the published ones are only upper bounds, and one is disputed. On the old cases, which are no test of the changes, it grew the metal in 19 of the 24 that did (RPBE in 4, and rev-vdW-DF2 in 2 if every adsorbate crowds every other), and wrongly in 3 of the 11 that didn't. It was off by 78 K (16%; +58 K) in 18 lowest reported temperatures of growth, against 47 K for guessing, and by 267 K (50%; +255 K) in 8 of decomposition, or 126 K (24%; +37 K) with graphite, against 86 K. Temperatures outside 50 to 650 °C count as those ends, and without graphite 9 of the 15 precursors didn't decompose below 650 °C. Most of the processes that grew the metal burn the ligands of Ru, Rh or Ir, and none confirms the model's growth from a chloride, or of a silicide or an aluminide.", "The model also missed our pass mark on published processes for Co, Cu, Ni, Pt, W and four nitrides, with no silicide or aluminide among them. They were listed beforehand, but the model was then changed after runs on closely related cycles, and a few weren't calculated. In rev-vdW-DF2 it grew the metal in 13 of 15 that did (7 if every adsorbate crowds every other, and 4 in RPBE), though two of those were only a Cu precursor's own decomposition. The count stayed at 13 until more of nitrogen's steps were added, which made it 14, but that came after these results had been seen, so the gain is no test. It grew the metal in just 2 of 12 more that had been set aside as poorer tests. It grew a conducting nitride in 2 of 10 that did, and only from 450 °C. Of 28 that gave an oxide, another nitride or nothing, it wrongly grew the conductor in 11 (4 with that crowding), and nothing in 14. With O₂ or O₃ as the only co-reactant, all 12 processes of Co, Cu, Ni and W really gave oxides, but it gave the metal in 7. It was off by a mean 122 K (23% of the absolute temperature; +89 K with its sign) in 11 lowest reported temperatures of growth, most of all on the nitrides, against 79 K for guessing their median. In 11 temperatures of decomposition, many only bounds and none on Cu or Ni, it was off by 264 K (51%; +264 K), or 135 K (26%; +84 K) with graphite, against 66 K. Those figures count as 650 °C the 2 that didn't grow below that, and the 7 that didn't decompose (1 with graphite).", "Against the tabulated enthalpies of 26 whole reactions of 12 precursors (halides, carbonyls and RuO₄), for each molecule of precursor, the mean absolute error was 1.57 eV (47% of the mean size) in rev-vdW-DF2, 1.59 (47%) in r²SCAN+rVV10, 1.94 (57%) in optB88-vdW and 1.76 (52%) in RPBE. Every one was too far uphill in every method, so the methods' spread doesn't show this error. VASP repeated three of them in all but RPBE, and was a further 0.05 to 0.36 eV uphill (2% to 13% of the error). In rev-vdW-DF2, 93 differences between them of over 0.3 eV (5.1 on average) were 15% off, and 95% had the right sign. So rev-vdW-DF2 missed our pass mark (0.5 eV and 15%). For 3 that burn two precursors' ligands, the mean absolute error was 5.53 eV (8.9% of the mean size) in rev-vdW-DF2, 4.46 (7.1%) in r²SCAN+rVV10, 5.67 (9.1%) in optB88-vdW and 4.88 (7.8%) in RPBE. So rev-vdW-DF2 missed our pass mark (the same).", "Against 15 barriers of small molecules on Ru, Rh, Ir and NiAl, derived from measurements (three are those of functionals that match molecular beams, one of them RPBE), the mean absolute error was 0.41 eV (46% of the mean size) in rev-vdW-DF2, 0.50 (55%) in r²SCAN+rVV10, 0.35 (39%) in optB88-vdW and 0.16 (18%) in RPBE. On average rev-vdW-DF2 put the 7 from the gas 0.56 eV (77%) too low, the 5 splittings on the surface 0.29 eV (31%) too low and the 3 recombinations 0.28 eV (22%) too high. In rev-vdW-DF2, 29 differences between them of over 0.2 eV (0.87 on average) were 58% off, and 86% had the right sign. So rev-vdW-DF2 missed our pass mark (0.2 eV and 25%, with differences under 50% off and 85% right in sign). RPBE met it. Trends between faces are barely tested. No measured case had a halogen, a precursor or a large ligand, or was on Mo or a silicide.", "Against 9 binding energies of H, O and small molecules on Ru, Rh and Ir, derived from measurements, the mean absolute error was 0.33 eV (29% of the mean size) in rev-vdW-DF2, 0.49 (43%) in r²SCAN+rVV10, 0.33 (29%) in optB88-vdW and 0.29 (25%) in RPBE. In rev-vdW-DF2, all of them were too strong. RPBE's error is mostly that of NH₃ and two alkanes, which it binds too weakly or not at all. In rev-vdW-DF2, 7 differences between them of over 0.2 eV (0.61 on average) were 25% off, and 100% had the right sign. So rev-vdW-DF2 missed our pass mark (0.2 eV and 25%, with differences under 50% off and 85% right in sign). Trends between faces are barely tested. No measured case had a halogen, a precursor or a large ligand, or was on Mo or a compound."], "this_network": {"fragments": 81, "steps": {"with a saddle": 108, "with no saddle on their lowest proposed path": 3, "with an estimated top": 1, "dropped, since a fragment of theirs falls apart by itself": 2, "left out for want of a value": 2}, "layers": 14, "left_out": ["TiCpCl3* + H* → TiCpCl2* + HCl*", "SiCl* + H* → HCl* + Si*"]}, "how_steps_are_given": "Each functional's list is the reaction energy and the barrier (electronic, in eV), and log10 of the rate constant per second at 200, 300 and 400 °C. All are for the bare face, and count from reactants that lie apart, so crowding changes them. A rate is the constant times each reactant's coverage, and a landing's is for one site at its dose's pressure. The bonds and the prefactor are rev-vdW-DF2's, and the prefactor goes with the electronic barrier at 300 °C. The lists of fastest steps rank only scissions, chosen transfers and desorption, and not additions or most other reverse steps, which may be faster.", "cycle": {"simulation": "rev-vdW-DF2's at 400 °C", "outcome": "no growth of TiSi2, with solid SiC favoured", "route": "A closed route for one unit of film, which doesn't run at any useful rate. It's pieced together from the commonest steps in any of that simulation's cycles, with a preference for taking up a co-reactant and for ordinary by-products.", "net": {"reaction": "TiCpCl3(g) + 4 SiH2Cl2(g) → TiSi2(s) + CpH(g) + 2 SiCl2(g) + 7 HCl(g)", "electronic energy, and free energy at 200, 300 and 400 °C with each gas at 1 bar, in eV": {"rev-vdW-DF2": [8.74, 5.36, 4.7, 4.04], "r²SCAN+rVV10": [9.98, 6.6, 5.94, 5.28], "optB88-vdW": [9.46, 6.08, 5.42, 4.76], "RPBE": [8.37, 4.99, 4.33, 3.67]}, "agreement": "The functionals agree on the sign at 300 °C, where they differ by up to 1.61 eV, or 32% of its mean size.", "by_other_methods": {"about": "Enthalpy at 298 K, partly from measurement. The gases and the solid's free atoms are in each method, in Gaussians, with rev-vdW-DF2's vibrations. The atoms condense by their elements' measured enthalpies of sublimation (CRC Handbook, 2000), and a compound forms from its elements in rev-vdW-DF2. It has no spin–orbit coupling, whose lowering of a heavy atom would put deposition further downhill. No rate or simulation uses it. Against the tabulated enthalpies of 12 reductions of gaseous halides and oxides by H₂, the mean absolute error was 0.46 eV (20% of the mean size) in ωB97M-V, 0.55 (23%) in ωB97M(2) and 0.35 (15%) in CCSD(T). So ωB97M-V missed our pass mark (0.5 eV and 15%). On the 26 reactions by which the slabs' methods were checked, the mean absolute error was 0.72 eV (21% of the mean size) in ωB97M-V, 0.85 (25%) in ωB97M(2) and 0.32 (9.4%) in CCSD(T). On the 3 that burn ligands, the mean absolute error was 1.68 eV (2.7% of the mean size) in ωB97M-V, 1.68 (2.7%) in ωB97M(2) and 0.32 (2.1%) in CCSD(T) (on the 1 that gave a value). No scored case had Rh or Ir.", "enthalpy_at_25_°C_eV": {"CCSD(T)": 8.57, "ωB97M-V": 8.06, "ωB97M(2)": 8.62}}}, "doses": [{"dose": "TiCpCl3", "sum": "TiCpCl3(g) + 9/2 Si* → TiSi2(s) + cyclo[CH(Si)CHCHCHCH]* + 3/2 SiCl2(g)", "steps": [{"step": "TiCpCl3(g) → TiCpCl3*", "rev-vdW-DF2": [-2.83, 0.0, 3.7, 3.7, 3.7], "r²SCAN+rVV10": [-2.91, 0.0, 3.7, 3.7, 3.7], "optB88-vdW": [-2.86, 0.0, 3.7, 3.7, 3.7], "RPBE": [-0.94, 0.0, 3.7, 3.7, 3.7]}, {"step": "TiCpCl3* → TiCpCl2* + Cl*", "rev-vdW-DF2": [-1.48, 0.01, 12.2, 12.2, 12.2], "r²SCAN+rVV10": [-1.58, 0.0, 12.3, 12.3, 12.3], "optB88-vdW": [-1.52, 0.03, 12.0, 12.0, 12.1], "RPBE": [-1.76, 0.01, 12.1, 12.1, 12.1], "bonds_at_the_saddle": "Ti–Cl 2.79 Å", "log10_prefactor": 12.2}, {"step": "TiCpCl2* → TiCl2* + (Cp)*", "note": "Its top is the highest of several saddles.", "rev-vdW-DF2": [-0.27, 1.24, 0.4, 2.6, 4.2], "r²SCAN+rVV10": [-0.16, 1.31, -0.4, 2.0, 3.7], "optB88-vdW": [-0.22, 1.23, 0.4, 2.7, 4.3], "RPBE": [-0.14, 1.33, -0.6, 1.8, 3.5], "bonds_at_the_saddle": "Ti–C 3.28 Å", "log10_prefactor": 13.5}, {"step": "(Cp)* + Si* → cyclo[CH(Si)CHCHCHCH]*", "rev-vdW-DF2": [1.1, 1.2, -0.1, 2.1, 3.6], "r²SCAN+rVV10": [1.03, 1.17, 0.2, 2.3, 3.8], "optB88-vdW": [1.08, 1.2, -0.1, 2.1, 3.6], "RPBE": [0.96, 1.16, 0.3, 2.4, 3.9], "bonds_at_the_saddle": "Si–C 2.02 Å", "log10_prefactor": 12.6}, {"step": "TiCl2* → TiCl* + Cl*", "rev-vdW-DF2": [0.85, 1.15, 0.5, 2.7, 4.2], "r²SCAN+rVV10": [0.92, 1.27, -0.7, 1.6, 3.3], "optB88-vdW": [0.84, 1.16, 0.4, 2.6, 4.1], "RPBE": [0.79, 1.19, 0.1, 2.3, 3.9], "bonds_at_the_saddle": "Ti–Cl 3.40 Å", "log10_prefactor": 12.8}, {"step": "TiCl* → Ti* + Cl*", "rev-vdW-DF2": [0.63, 0.82, 3.6, 5.2, 6.2], "r²SCAN+rVV10": [0.68, 0.88, 3.0, 4.7, 5.8], "optB88-vdW": [0.6, 0.81, 3.7, 5.2, 6.3], "RPBE": [0.62, 0.87, 3.2, 4.8, 5.9], "bonds_at_the_saddle": "Ti–Cl 5.00 Å", "log10_prefactor": 12.4}, {"step": "Cl* + Si* → SiCl*", "times": "3/2", "rev-vdW-DF2": [1.02, 1.03, 1.0, 3.0, 4.3], "r²SCAN+rVV10": [0.97, 0.98, 1.5, 3.3, 4.6], "optB88-vdW": [1.07, 1.07, 0.5, 2.6, 4.0], "RPBE": [0.91, 0.93, 2.1, 3.8, 5.1], "bonds_at_the_saddle": "Si–Cl 2.11 Å", "log10_prefactor": 12.0}, {"step": "SiCl* + Cl* → SiCl2*", "times": "3/2", "rev-vdW-DF2": [0.21, 0.23, 9.3, 9.7, 10.0], "r²SCAN+rVV10": [0.21, 0.23, 9.2, 9.7, 10.0], "optB88-vdW": [0.27, 0.27, 8.8, 9.3, 9.7], "RPBE": [0.42, 0.43, 7.2, 8.0, 8.5], "bonds_at_the_saddle": "Si–Cl 2.56 Å", "log10_prefactor": 11.7}, {"step": "SiCl2* → SiCl2(g)", "times": "3/2", "rev-vdW-DF2": [3.43, 3.43, -18.3, -12.2, -7.9], "r²SCAN+rVV10": [3.86, 3.86, -23.0, -16.0, -11.1], "optB88-vdW": [3.34, 3.34, -17.4, -11.4, -7.2], "RPBE": [2.53, 2.53, -8.8, -4.3, -1.1], "log10_prefactor": 18.0}, {"step": "Ti* → Ti(s)", "reaction_energy_eV": {"rev-vdW-DF2": -0.28, "r²SCAN+rVV10": -0.21, "optB88-vdW": -0.27, "RPBE": -0.27}}, {"step": "1/2 Ti(s) + Si* → 1/2 TiSi2(s)", "times": "2", "reaction_energy_eV": {"rev-vdW-DF2": -0.21, "r²SCAN+rVV10": -0.22, "optB88-vdW": -0.13, "RPBE": -0.18}}]}, {"dose": "SiH2Cl2", "sum": "cyclo[CH(Si)CHCHCHCH]* + 4 SiH2Cl2(g) → CpH(g) + 1/2 SiCl2(g) + 7 HCl(g) + 9/2 Si*", "steps": [{"step": "cyclo[CH(Si)CHCHCHCH]* → (Cp)* + Si*", "rev-vdW-DF2": [-1.1, 0.1, 11.0, 11.2, 11.4], "r²SCAN+rVV10": [-1.03, 0.14, 10.6, 10.9, 11.1], "optB88-vdW": [-1.08, 0.12, 10.9, 11.1, 11.2], "RPBE": [-0.96, 0.2, 10.0, 10.4, 10.6], "bonds_at_the_saddle": "Si–C 2.02 Å", "log10_prefactor": 12.1}, {"step": "SiH2Cl2(g) → SiH2Cl2*", "times": "4", "rev-vdW-DF2": [-1.65, 0.0, 4.9, 4.9, 4.8], "r²SCAN+rVV10": [-1.66, 0.0, 4.9, 4.9, 4.8], "optB88-vdW": [-1.58, 0.0, 4.9, 4.9, 4.8], "RPBE": [-0.65, 0.0, 4.9, 4.9, 4.8]}, {"step": "SiH2Cl2* → SiHCl2* + H*", "times": "4", "rev-vdW-DF2": [-0.55, 0.0, 12.5, 12.4, 12.4], "r²SCAN+rVV10": [-0.48, 0.0, 12.5, 12.5, 12.5], "optB88-vdW": [-0.56, 0.0, 12.4, 12.4, 12.4], "RPBE": [-0.4, 0.0, 12.5, 12.5, 12.4], "bonds_at_the_saddle": "Si–H 1.81 Å", "log10_prefactor": 12.4}, {"step": "SiHCl2* → SiHCl* + Cl*", "times": "4", "note": "Its lowest proposed path had no saddle. Any further barrier is the height of a pose on that path over the lowest one.", "rev-vdW-DF2": [-0.87, 0.0, 12.9, 12.7, 12.6], "r²SCAN+rVV10": [-1.06, 0.0, 13.0, 13.1, 13.1], "optB88-vdW": [-0.85, 0.0, 12.4, 12.4, 12.3], "RPBE": [-0.94, 0.0, 13.0, 13.1, 13.1], "log10_prefactor": 12.7}, {"step": "SiHCl* → SiH* + Cl*", "times": "7/2", "rev-vdW-DF2": [-0.63, 0.0, 12.4, 12.4, 12.4], "r²SCAN+rVV10": [-0.56, 0.0, 12.4, 12.4, 12.4], "optB88-vdW": [-0.69, 0.0, 12.4, 12.4, 12.4], "RPBE": [-0.66, 0.0, 12.4, 12.4, 12.4], "bonds_at_the_saddle": "Si–Cl 2.35 Å", "log10_prefactor": 12.4}, {"step": "SiHCl* → SiCl* + H*", "times": "1/2", "note": "In DFT further bonds parted beyond its top.", "rev-vdW-DF2": [0.33, 0.37, 9.5, 10.2, 10.6], "r²SCAN+rVV10": [0.37, 0.49, 8.3, 9.2, 9.8], "optB88-vdW": [0.33, 0.38, 9.4, 10.1, 10.5], "RPBE": [0.2, 0.4, 9.2, 9.9, 10.4], "bonds_at_the_saddle": "Si–H 2.22 Å", "log10_prefactor": 13.4}, {"step": "SiCl* + Cl* → SiCl2*", "times": "1/2", "values": "as above"}, {"step": "SiCl2* → SiCl2(g)", "times": "1/2", "values": "as above"}, {"step": "SiH* → Si* + H*", "times": "7/2", "rev-vdW-DF2": [-0.06, 0.19, 11.5, 11.9, 12.1], "r²SCAN+rVV10": [-0.04, 0.22, 11.2, 11.6, 11.8], "optB88-vdW": [-0.04, 0.22, 11.2, 11.6, 11.8], "RPBE": [-0.04, 0.19, 11.6, 11.9, 12.1], "bonds_at_the_saddle": "Si–H 1.98 Å", "log10_prefactor": 13.5}, {"step": "(Cp)* + H* → CpH*", "rev-vdW-DF2": [0.85, 1.06, 0.7, 2.8, 4.3], "r²SCAN+rVV10": [0.83, 1.09, 0.3, 2.5, 4.0], "optB88-vdW": [0.85, 1.07, 0.6, 2.7, 4.2], "RPBE": [0.82, 1.0, 1.4, 3.4, 4.8], "bonds_at_the_saddle": "C–H 1.11 Å", "log10_prefactor": 12.1}, {"step": "CpH* → CpH(g)", "rev-vdW-DF2": [1.58, 1.58, 1.6, 4.4, 6.3], "r²SCAN+rVV10": [1.64, 1.64, 1.0, 3.9, 5.9], "optB88-vdW": [1.55, 1.55, 1.9, 4.7, 6.6], "RPBE": [0.37, 0.37, 13.0, 13.1, 13.1], "log10_prefactor": 18.3}, {"step": "Cl* + H* → HCl(g)", "times": "7", "note": "No minimum was found for HCl*, whose pieces stand for it.", "rev-vdW-DF2": [2.25, 2.25, -8.7, -4.5, -1.7], "r²SCAN+rVV10": [2.33, 2.33, -9.5, -5.2, -2.3], "optB88-vdW": [2.33, 2.33, -9.5, -5.2, -2.2], "RPBE": [1.76, 1.76, -3.4, -0.2, 2.0], "log10_prefactor": 15.3}]}]}, "competing_reactions": {"fastest_steps_of_each_reactant_and_ligand": {"TiCpCl3*": [{"step": "TiCpCl3* → TiCpCl2* + Cl*", "values": "as above"}, {"step": "TiCpCl3* + Si* → TiCpCl2* + SiCl*", "rev-vdW-DF2": [-0.46, 0.63, 5.4, 6.6, 7.4], "r²SCAN+rVV10": [-0.61, 0.69, 4.7, 6.0, 6.9], "optB88-vdW": [-0.46, 0.65, 5.2, 6.4, 7.3], "RPBE": [-0.84, 0.57, 6.0, 7.1, 7.8], "bonds_at_the_saddle": "Ti–Cl 3.85 Å, Cl–Si 2.70 Å", "log10_prefactor": 12.1}, {"step": "TiCpCl3* → TiCl3* + (Cp)*", "note": "Its top is the highest of several saddles.", "rev-vdW-DF2": [-1.58, 1.11, 1.9, 3.9, 5.3], "r²SCAN+rVV10": [-1.63, 1.2, 0.9, 3.1, 4.6], "optB88-vdW": [-1.57, 1.12, 1.8, 3.7, 5.1], "RPBE": [-1.74, 1.23, 0.6, 2.8, 4.4], "bonds_at_the_saddle": "Ti–C 3.60 Å", "log10_prefactor": 13.6}, {"step": "TiCpCl3* → TiCpCl3(g)", "rev-vdW-DF2": [2.83, 2.83, -11.2, -6.2, -2.6], "r²SCAN+rVV10": [2.91, 2.91, -12.2, -6.9, -3.3], "optB88-vdW": [2.86, 2.86, -11.6, -6.5, -2.9], "RPBE": [0.94, 0.94, 8.9, 10.4, 11.5], "log10_prefactor": 18.7}], "SiH2Cl2*": [{"step": "SiH2Cl2* → SiHCl2* + H*", "values": "as above"}, {"step": "SiH2Cl2* → SiH2Cl* + Cl*", "rev-vdW-DF2": [-1.15, 0.36, 8.8, 9.5, 10.0], "r²SCAN+rVV10": [-1.28, 0.44, 7.9, 8.8, 9.4], "optB88-vdW": [-1.16, 0.31, 9.3, 9.9, 10.3], "RPBE": [-1.25, 0.31, 9.3, 9.9, 10.3], "bonds_at_the_saddle": "Si–Cl 3.73 Å", "log10_prefactor": 12.6}, {"step": "SiH2Cl2* → SiH2Cl2(g)", "rev-vdW-DF2": [1.65, 1.65, -0.8, 2.1, 4.2], "r²SCAN+rVV10": [1.66, 1.66, -1.0, 2.0, 4.1], "optB88-vdW": [1.58, 1.58, -0.2, 2.7, 4.7], "RPBE": [0.65, 0.65, 9.7, 10.9, 11.6], "log10_prefactor": 16.6}], "(Cp)*": [{"step": "(Cp)* → cyclo[CCHCHCHCH]* + H*", "rev-vdW-DF2": [0.13, 1.44, -1.1, 1.3, 2.9], "r²SCAN+rVV10": [0.13, 1.53, -2.1, 0.5, 2.3], "optB88-vdW": [0.15, 1.53, -2.1, 0.5, 2.3], "RPBE": [0.32, 1.64, -3.3, -0.5, 1.4], "bonds_at_the_saddle": "C–H 1.67 Å", "log10_prefactor": 13.9}]}, "the_precursor_alone": {"about": "One dose and purge of the precursor on the clean face at 400 °C, in rev-vdW-DF2's simulation.", "gases_given_off_less_taken_up_per_nm2": {"TiCpCl3(g)": -2.9, "H2(g)": 2.1, "TiCl4(g)": 1.9, "HCl(g)": 0.03}, "left_on_each_nm2": {"Si*": 3.8, "cyclo[CCCHCHCH]*": 1.1, "TiCpCl*": 0.98, "C2*": 0.79, "cyclo[CH(Si)CHCHCHCH]*": 0.34, "CCHC*": 0.12}, "one_of_its_routes": "TiCpCl3(g) → 1/3 TiCpCl* + 2/3 TiCl4(g) + 2/3 cyclo[CCCHCHCH]* + 2/3 H2(g)", "steps": [{"step": "TiCpCl3(g) → TiCpCl3*", "values": "as above"}, {"step": "TiCpCl3* → TiCpCl2* + Cl*", "values": "as above"}, {"step": "TiCpCl2* → TiCpCl* + Cl*", "times": "1/3", "rev-vdW-DF2": [-0.24, 0.58, 6.6, 7.7, 8.5], "r²SCAN+rVV10": [-0.2, 0.6, 6.5, 7.6, 8.4], "optB88-vdW": [-0.22, 0.56, 6.9, 7.9, 8.6], "RPBE": [-0.25, 0.52, 7.3, 8.3, 9.0], "bonds_at_the_saddle": "Ti–Cl 3.76 Å", "log10_prefactor": 12.8}, {"step": "TiCpCl2* → TiCl2* + (Cp)*", "times": "2/3", "values": "as above"}, {"step": "(Cp)* → cyclo[CCHCHCHCH]* + H*", "times": "2/3", "values": "as above"}, {"step": "cyclo[CCHCHCHCH]* → cyclo[CCCHCHCH]* + H*", "times": "2/3", "rev-vdW-DF2": [0.05, 0.95, 4.8, 6.3, 7.3], "r²SCAN+rVV10": [0.01, 0.94, 4.9, 6.4, 7.4], "optB88-vdW": [0.09, 1.03, 3.9, 5.5, 6.7], "RPBE": [0.23, 1.13, 2.9, 4.7, 6.0], "bonds_at_the_saddle": "C–H 1.44 Å", "log10_prefactor": 14.6}, {"step": "TiCl2* + Cl* → TiCl3*", "times": "2/3", "rev-vdW-DF2": [0.17, 0.89, 2.9, 4.5, 5.7], "r²SCAN+rVV10": [0.11, 0.93, 2.4, 4.1, 5.4], "optB88-vdW": [0.17, 0.94, 2.3, 4.0, 5.3], "RPBE": [0.16, 1.04, 1.3, 3.2, 4.6], "bonds_at_the_saddle": "Ti–Cl 3.29 Å", "log10_prefactor": 12.3}, {"step": "TiCl3* + Cl* → TiCl4*, with no saddle by assumption", "times": "2/3", "note": "Many starts of TiCl4* fell apart as they relaxed on the learned potential PET-MAD, so the simulation lets it split and rejoin with no saddle, beside any path that has one. DFT didn't test that.", "reaction_energy_eV": {"rev-vdW-DF2": 1.0, "r²SCAN+rVV10": 1.05, "optB88-vdW": 1.11, "RPBE": 1.45}}, {"step": "TiCl4* → TiCl4(g)", "times": "2/3", "rev-vdW-DF2": [3.29, 3.29, -16.9, -11.0, -6.9], "r²SCAN+rVV10": [3.49, 3.49, -19.1, -12.8, -8.4], "optB88-vdW": [3.26, 3.26, -16.6, -10.7, -6.6], "RPBE": [1.53, 1.53, 1.8, 4.4, 6.3], "log10_prefactor": 17.9}, {"step": "2 H* → H2*", "times": "2/3", "rev-vdW-DF2": [0.09, 0.53, 7.7, 8.7, 9.4], "r²SCAN+rVV10": [0.08, 0.51, 8.0, 8.9, 9.5], "optB88-vdW": [0.07, 0.58, 7.2, 8.2, 9.0], "RPBE": [0.02, 0.5, 8.0, 8.9, 9.6], "bonds_at_the_saddle": "H–H 1.12 Å", "log10_prefactor": 13.3}, {"step": "H2* → H2(g)", "times": "2/3", "rev-vdW-DF2": [0.39, 0.39, 10.4, 10.9, 11.3], "r²SCAN+rVV10": [0.43, 0.43, 9.9, 10.5, 11.0], "optB88-vdW": [0.38, 0.38, 10.4, 11.0, 11.3], "RPBE": [0.17, 0.17, 12.7, 12.8, 12.9], "log10_prefactor": 14.3}]}, "by_thermodynamics": {"about": "Each reactant's most favourable overall reaction by itself or with the film, whatever its rate, among the calculated solids and this network's gases, by rev-vdW-DF2's free energy at 300 °C.", "TiCpCl3": {"reaction": "19/12 TiSi2(s) + TiCpCl3(g) → 19/6 SiC(s) + 11/6 TiC(s) + 3/4 TiCl4(g) + 5/2 H2(g)", "electronic energy, and free energy at 200, 300 and 400 °C with each gas at 1 bar, in eV": {"rev-vdW-DF2": [-2.31, -3.86, -4.05, -4.25], "r²SCAN+rVV10": [-2.66, -4.21, -4.41, -4.6], "optB88-vdW": [-2.83, -4.38, -4.57, -4.77], "RPBE": [-0.76, -2.31, -2.51, -2.7]}, "agreement": "The functionals agree on the sign at 300 °C, where they differ by up to 2.06 eV, or 53% of its mean size."}, "SiH2Cl2": {"reaction": "1/2 TiSi2(s) + SiH2Cl2(g) → 2 Si(s) + 1/2 TiCl4(g) + H2(g)", "electronic energy, and free energy at 200, 300 and 400 °C with each gas at 1 bar, in eV": {"rev-vdW-DF2": [-0.24, -0.46, -0.5, -0.54], "r²SCAN+rVV10": [-0.2, -0.42, -0.46, -0.5], "optB88-vdW": [-0.43, -0.65, -0.69, -0.73], "RPBE": [-0.13, -0.35, -0.39, -0.43]}, "agreement": "The functionals agree on the sign at 300 °C, where they differ by up to 0.30 eV, or 59% of its mean size."}}, "decomposition_in_the_gas": {"method": "Single points in Gaussian bases in our DFT code, on PBE0-D3(BJ) structures, for the single steps that a search with the learned potential OrbMol-v2 found likeliest. Saddles have transition-state theory's rates, and bonds that break without one a ceiling, from rejoining at every collision. The rates are for 10 Pa of the vapour in 100 Pa of N2, and are forward ones alone, so less is lost where the products rejoin. Surfaces, chains and routes of several steps aren't counted, and can be far faster. Against 5 measured rates of silanes' and aluminium alkyls' eliminations at high pressure, the rates were off by a mean factor of 18.1 in ωB97M-V, 19.8 in PBE0-D3(BJ) and 86.0 in r²SCAN-D4. As free-energy barriers, in ωB97M-V, 8 differences between them of over 0.2 eV (0.68 on average) were 29% off, and 100% had the right sign. So ωB97M-V missed our pass mark (tenfold, with differences under 50% off and 85% right in sign). No transition metal's rate was checked, nor the slowing at low pressure. These rates aren't in the simulation.", "TiCpCl3": {"fastest_at_400_°C": "TiCpCl3 → TiCl3 + Cp", "doubts": ["Some of these results are doubtful; see the notes after them."], "log10 of a ceiling on the calculated channels' forward rate per second at 200, 300 and 400 °C": {"ωB97M-V": [-12.3, -6.8, -3.0], "PBE0-D3(BJ)": [-13.6, -7.9, -3.9], "r²SCAN-D4": [-15.0, -9.1, -4.9], "ωB97M(2)": [-17.0, -10.7, -6.3], "CCSD(T)": [-16.8, -10.5, -6.1]}, "notes_on_the_results": {"doubts": ["ωB97M-V's energy of TiCpCl3 → TiCl3 + Cp is 40 kJ/mol below CCSD(T)'s 346 (both electronic), so the main value is unsure."]}}, "SiH2Cl2": {"fastest_at_400_°C": "SiH2Cl2 → SiHCl + HCl", "log10 of the calculated channels' forward rate per second at 200, 300 and 400 °C": {"ωB97M-V": [-18.9, -13.3, -9.4], "PBE0-D3(BJ)": [-17.4, -12.1, -8.4], "r²SCAN-D4": [-18.2, -12.7, -8.9], "ωB97M(2)": [-19.7, -14.0, -10.0], "CCSD(T)": [-19.3, -13.6, -9.7]}}}}, "simulated_growth": {"about": "Simulated every 25 °C. Growth is the metal's atoms a nm² in the last cycle, and counts from 0.15. It's unlimited, as in chemical vapour deposition, if it's over 30 or if a dose of the precursor by itself still deposits over a quarter as much after 200 to 1,900 s of it, on the shared steps, which lack any traps or routes that this cycle's add. That deposit may then still be changing, by tenfold or more. What one reactant deposits otherwise is named at about that share, and etching is a net loss of the metal. Such rates assume an endless supply of gas. Self-limited growth needn't be saturated, since the cycle may clear the residues that stop a reactant by itself. A window is where growth is self-limited, the metal's share of the deposit is within 9 at.% of the film's, the precursor doesn't go on depositing with its residues, and no foreign solid is named. One is named only if it's favoured at the end of every dose (in unlimited growth, of the precursor's), among the elements and the incomplete set of compounds, nearly all binary, that were calculated. The face also has to hold over one atom a nm² of each of its foreign elements, even if only in whole ligands, so a solid may be favoured within a window too. Of several, the one that gains most for each of its atoms is named, though another may be more stable. All four functionals put every checked deposition from a halide, a carbonyl or RuO4 too far uphill, by about half of its enthalpy's mean size, so a lack of growth, or etching, may be false even where they agree.", "doubt": "The precursor's carbon has no sink in the model's main runs, so any that stays shuts the face, and limits the growth by assumption. A lack of deposition by the precursor alone, or a window's upper end, is therefore no sign that it's stable. In the other limit, if its carbon can also become graphite with no barrier, which may be too easy, the precursor alone first goes on depositing at 425 °C in rev-vdW-DF2. Only bare C atoms and chains become graphite, so any other fragments can jam the face, and delay that by over 100 K. Near or below the simulated amounts of Cl* and Si*, DFT's layers rebuild the face or react, so their saturation is unsure, and a real face may go on reacting.", "rev-vdW-DF2": {"outcomes": {"50 °C": "no growth of TiSi2", "75 °C": "no growth of TiSi2, with solid SiC favoured", "100 to 150 °C": "no growth of TiSi2", "175 to 650 °C": "no growth of TiSi2, with solid SiC favoured"}, "°C": [100, 150, 200, 250, 300, 350, 400], "Ti in a cycle": [0, 0, 0, 0, 0, 0, 0], "Si in a cycle": [0, 0, 0, 0, 0, 0, 0], "Ti from the precursor alone, with no sink for its carbon": [0, 0, 0, 0, 0, 0.0098, 0], "Ti from the precursor alone, if its residues can form solids, and its carbon graphite, with no barrier": [0, 0, 0, 0, 0, 0, 0.092], "C left in broken ligands by its first dose": [0.033, 1.7, 3.6, 5.9, 6.2, 8.1, 9.8], "at_400_°C_where_the_cycles_give_no_growth": {"left_on_each_nm2": {"Si*": 15, "C2*": 8.0, "CCHC*": 0.084}, "most_limiting_step": "CHC* + H* → C2H2*, in the dose and purge of SiH2Cl2. Its barrier on the bare face is 0.75 eV. Made ten times faster both ways, it raises the growth a few cycles later from 8.9e-05 to 0.00055, the most of 3 tried that pile up no residue. Over the last 20 of 200 more cycles the mean growth is 0.00088 with that haste, and 2.2e-05 without."}}, "r²SCAN+rVV10": {"outcomes": {"50 to 75 °C": "no growth of TiSi2", "100 to 150 °C": "no growth of TiSi2, with solid SiC favoured", "175 to 200 °C": "no growth of TiSi2", "225 to 650 °C": "no growth of TiSi2, with solid SiC favoured"}, "°C": [100, 150, 200, 250, 300, 350, 400], "Ti in a cycle": [0, 0, 0, 0, 0, 0, 0], "Si in a cycle": [0, 0, 0, 0, 0, 0, 0], "Ti from the precursor alone, with no sink for its carbon": [0, 0, 0, 0, 0, 0, 0.017], "Ti from the precursor alone, if its residues can form solids, and its carbon graphite, with no barrier": [0, 0, 0, 0, 0, 0, 0.013], "still_changing_in_the_last_cycle": "400 °C", "C left in broken ligands by its first dose": [0, 0.014, 3.9, 3.8, 5.3, 4.9, 6.3], "at_400_°C_where_the_cycles_give_no_growth": {"left_on_each_nm2": {"Si*": 14, "C2*": 8.1, "CCHC*": 0.054}, "most_limiting_step": "The face is still slowly filling with C, of which the doses remove less than they bring."}}, "optB88-vdW": {"outcomes": {"50 °C": "no growth of TiSi2", "75 to 100 °C": "no growth of TiSi2, with solid SiC favoured", "125 to 175 °C": "no growth of TiSi2", "200 to 650 °C": "no growth of TiSi2, with solid SiC favoured"}, "°C": [100, 150, 200, 250, 300, 350, 400], "Ti in a cycle": [0, 0, 0, 0, 0, 0, 0.0055], "Si in a cycle": [0, 0, 0, 0, 0, 0, 0.011], "Ti from the precursor alone, with no sink for its carbon": [0, 0, 0, 0, 0, 0, 0.017], "Ti from the precursor alone, if its residues can form solids, and its carbon graphite, with no barrier": [0, 0, 0, 0, 0, 0, 0.085], "C left in broken ligands by its first dose": [0.049, 2.3, 2.8, 6.7, 6.0, 7.6, 8.6], "at_400_°C_where_the_cycles_give_no_growth": {"left_on_each_nm2": {"Si*": 14, "C2*": 6.2, "CCHC*": 1.0, "CCHCHC*": 0.14}, "most_limiting_step": "SiCl2* → SiCl2(g), in the dose and purge of SiH2Cl2. Its barrier on the bare face is 3.34 eV. Made ten times faster both ways, it raises the growth a few cycles later from 0.0055 to 0.0093, the most of 22 tried that pile up no residue. Over the last 20 of 200 more cycles the mean growth is 0.011 with that haste, and 0.0055 without."}}, "RPBE": {"outcomes": {"50 to 100 °C": "no growth of TiSi2", "125 to 325 °C": "no growth of TiSi2, with solid SiC favoured", "350 to 650 °C": "no growth of TiSi2, with solid C favoured"}, "°C": [100, 150, 200, 250, 300, 350, 400], "Ti in a cycle": [0, 0, 0, 0, 0, 0, 0], "Si in a cycle": [0, 0, 0, 0, 0, 0.0051, 0], "Ti from the precursor alone, with no sink for its carbon": [0, 0, 0, 0, 0, 0, 0.027], "Ti from the precursor alone, if its residues can form solids, and its carbon graphite, with no barrier": [0, 0, 0, 0, 0, 0, 0.029], "still_changing_in_the_last_cycle": "400 °C", "C left in broken ligands by its first dose": [0, 0.3, 0.069, 0.21, 2.3, 4.5, 5.1], "at_400_°C_where_the_cycles_give_no_growth": {"left_on_each_nm2": {"Si*": 14, "C2*": 4.8, "CCHC*": 0.62}, "most_limiting_step": "The face is still slowly filling with C, of which the doses remove less than they bring."}}, "rev-vdW-DF2, if every adsorbate crowds every other": {"50 to 275 °C": "no growth of TiSi2", "300 to 375 °C": "no growth of TiSi2, with solid SiC favoured", "400 to 650 °C": "no growth of TiSi2"}, "rev-vdW-DF2, if a metal atom can join or leave the film with one halogen, as at a kink": {"50 °C": "no growth of TiSi2", "75 °C": "no growth of TiSi2, with solid SiC favoured", "100 to 150 °C": "no growth of TiSi2", "175 to 650 °C": "no growth of TiSi2, with solid SiC favoured"}}, "one_simulated_cycle": {"about": "Cycle 100 of rev-vdW-DF2's simulation at 400 °C, on each nm². Only the largest amounts are given.", "doses": [{"dose": "TiCpCl3", "gases_given_off_less_taken_up": {"H2(g)": 0.01}, "left_after_its_purge": {"Si*": 15, "C2*": 8.0, "CCHC*": 0.071}, "change_in_solids": {}}, {"dose": "SiH2Cl2", "gases_given_off_less_taken_up": {"SiH2Cl2(g)": -0.15, "SiCl2(g)": 0.15, "H2(g)": 0.14}, "left_after_its_purge": {"Si*": 15, "C2*": 8.0, "CCHC*": 0.084}, "change_in_solids": {}}]}, "simulated_window_up_to_400_°C": {"rev-vdW-DF2": "none", "r²SCAN+rVV10": "none", "optB88-vdW": "none", "RPBE": "none", "agreement": "No functional has one.", "rev-vdW-DF2, if every adsorbate crowds every other": "none", "rev-vdW-DF2, if the steps whose tops weren't found have no barrier": "none", "rev-vdW-DF2, if a metal atom can join or leave the film with one halogen, as at a kink": "none"}}